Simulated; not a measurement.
{"property": "capture of carriers at a defect's level", "host": "wurtzite AlN", "formula": "AlN", "space_group": "P6_3mc", "defect": "Mg on a site of Al next to Si on a site of Al", "symbol": "Mg_Al–Si_Al", "level": "(+1/0)", "series": ["Capture at the levels of Mg_Al–Si_Al in wurtzite AlN", "Capture at the (+1/0) level of Mg_Al in wurtzite AlN, alone and with a neighbouring defect", "Capture at the (+1/0) level of Si_Al in wurtzite AlN, alone and with a neighbouring defect"], "method": "Every value is calculated by DFT, and not measured, in our plane-wave PAW DFT code. Each is under its method's name: the screened hybrid HSE06; DD-r²SCAN, which is r²SCAN with a share of 1/ε∞ = 0.236 of unscreened exact exchange; the middle-range hybrid HISS; or plain r²SCAN, whose gap is too narrow. The cell has 160 sites, on r²SCAN's lattice, with one mean-value k-point and smooth cutoffs centred on 480 eV (HSE06 and HISS) and 510 eV (DD-r²SCAN and r²SCAN). Each charge's start came from a search of many sites, shapes and spins in r²SCAN and HSE06, on an earlier build. HSE06 relaxed those starts. To find two states that a downhill path joins, one charge's structure is then given the other charge and relaxed. Each method relaxed both states at those spins, and followed each along the line through the minima, with closed shells kept unpolarised. Lower electronic states were searched for at both minima's structures, and not at the other points. The points take a looser SCF tolerance than the default, which moved a test's energy by under 0.2 meV. Where the carrier leaves its orbital on the defect, the difference of the two curves is extended as a straight line. Levels have Kumagai and Oba's correction (Phys. Rev. B 89, 195205), and count from that method's own band edges. The ions beyond the cell are added, as a second vibration that a point charge displaces, to the relaxation energies, Huang–Rhys factors, light, barriers and cross-sections. Cross-sections follow Alkauskas, Yan and Van de Walle (Phys. Rev. B 90, 075202), on each method's anharmonic curves. All take HSE06's electron–phonon coupling with the bands within 26 meV of the edge, uncorrected for the cell's charge, and a point charge's Sommerfeld factor at HSE06's harmonic mean mass. That analysis is by our own code. There is no spin–orbit coupling, dispersion term, vibrational entropy or narrowing of the gap by vibrations.", "lab_check": {"result": "This kind missed most of the marks that were set before it was compared with measurements. Only its levels passed. The figures are HSE06's, mostly for Si, Ge and GaN, and no gate oxide or silicon nitride was checked.", "levels": "Passed in HSE06 and DD-r²SCAN, and missed in the other two. 55 of 57 were found, and missed by 0.13 eV on average (10% of the gap), and by up to 0.67. DD-r²SCAN's missed by 0.13, HISS's by 0.18 and r²SCAN's by 0.28. Differences within a host missed by 0.14 eV, which is 90% of their mean size, though those over 0.2 eV had the right sign in 93% of pairs. The only three in oxides (Ga₂O₃ and ZnO) were all about 0.4 eV too shallow (34 to 71% of their depth). HSE06's gaps of GaN and AlN are 8% too narrow, and the other hybrids' 5 to 16% too wide. Oxides' gaps may be further off.", "relaxation_energies": "Missed. 20 were too large by 0.17 eV on average (53% of the measured mean), as an offset and not a factor, and the other hybrids' were larger still. In GaN about 0.07 eV of that comes from how the measured ones are defined. Changes within a host were good to 28%, and those over 0.1 eV had the right sign in 96% of pairs. Ten phonon energies were 37% too low, largely as they leave out the ions beyond the cell.", "light": "Missed. All 16 energies were too low, by 0.45 eV on average (17%; DD-r²SCAN's missed by 12% and HISS's by 11%) and by up to 1.3 in ZnO, though changes over 0.2 eV within a host all had the right sign. Ten widths in GaN were within 11% on average, but their order was unreliable.", "cross_sections": "Missed badly. 30 of 44 got a value. The 16 that release under three times their relaxation energy were off by a median factor of 10, and by up to 10⁵. The other 14 were off by a median factor of about 6,000, and by up to 10¹⁰ or more, nearly all too low, as were all 7 at attractive centres.", "barriers": "Missed. The cross-sections' own had a value for only 11, which missed by 0.02 eV on average, or as much as their size. Of the 16 classical barriers on the curves, 8 were under 0.1 eV, and the rest were 0.12 to 2.3 eV. So a high barrier or a small cross-section here doesn't show that the real capture is slow."}, "known_error": "A random sample, of 69 levels of 25 defects, was repeated in HSE06 in a cell about twice as large, at one k-point. In gaps over 2 eV the levels moved by 0.3% of the gap on average, the relaxation energies by 1.5% of their mean and the barriers by 5% of theirs. In narrower gaps those were 1.3%, 7% and 27%, the last mostly in a few cases. Cross-sections typically moved under twofold, but at worst by over 10⁵ (in Ge). By the later, fuller set of those repeats, about one in nine distances between the minima, and one in seven Huang–Rhys factors, moved by 10% or more. Searching 26 crossings in all coordinates changed their barriers by about 20% of their mean, and lowered 5 by over 0.1 eV. In a small cell, VASP's HSE06 repeated 172 sums of the two relaxation energies to 0.3% of their mean in the wider gaps, and to 0.5% in the narrower. In one more it ended in another electronic state, and was 55% higher. A barrier that rests on an extended curve is rough. Searching 61 defects again, with three times the random moves, found a lower state at 7 of their 183 stable charges (4%).", "definitions": "Q is the mass-weighted distance along the straight line from the higher charge's minimum (x = 0) to the lower's (x = 1). A charge's relaxation energy is its energy at the other's structure above its own minimum. Its phonon energy is from the cell's curvature along Q about that minimum, and its Huang–Rhys factor counts the phonons in its relaxation. A barrier on the curves is the least classical energy at which the two states meet, with the carrier at its band's edge. Tunnelling or a crossing off the line can make a real activation energy far lower, and a repulsive centre's field adds to it. Marcus's is (released − λ)²/4λ, for the mean relaxation energy λ, where the two are within twofold. A capture is inverted if it releases more than the final charge's relaxation energy. Light's energies are vertical ones, between the level and that band's edge. They're given where they lie in the gap and both charges keep the carrier on the defect, and don't show that it glows. A width is at half height, for a Gaussian. It takes one vibration along the line for all those in the cell, and so is narrower than they would give wherever soft and stiff ones both take part. A cross-section is for direct capture by many phonons alone, into one final structure, and is the coefficient over √(3kT/m), with the density-of-states mass. It leaves out capture through excited or hydrogen-like states, other vibrations, Auger capture and light, so a real one can be far larger. The carrier is taken to be in its band, though many oxides trap holes by themselves. A host's atom between the sites, with an empty site beside it, has sometimes just swung aside by about 1 Å, with its bonds whole. A small v is a vacancy.", "notes_with_values_in_HSE06_unless_they_name_another_method": ["Some of these results are doubtful; see the notes after them."], "band_gap_eV": {"HSE06": 5.59, "DD-r²SCAN": 6.65, "HISS": 6.62, "r²SCAN": 4.91}, "level_above_valence_band_eV": {"HSE06": 0.22, "DD-r²SCAN": 0.71, "HISS": 0.62, "r²SCAN": -0.14}, "distance_between_the_minima_u½Å": {"HSE06": 1.13, "DD-r²SCAN": 1.26, "HISS": 1.35, "r²SCAN": 0.74}, "longest_move_of_an_atom_Å": {"HSE06": 0.13, "DD-r²SCAN": 0.15, "HISS": 0.17, "r²SCAN": 0.07}, "part_of_each_relaxation_energy_from_ions_beyond_the_cell_eV": 0.2, "states": [{"charge": 1, "net_spin_μB": 1, "structure_in_HSE06": "One Mg lies on a 4-fold site of Al, with 4 N at 1.98 to 2.24 Å. One Si lies on a 4-fold site of Al, with 4 N at 1.73 to 1.79 Å. Those two atoms are 3.13 Å apart.", "relaxation_is_a_rough_one_from_an_extended_curve_in": "HSE06 and r²SCAN", "relaxation_energy_eV": {"HSE06": 0.59, "DD-r²SCAN": 0.72, "HISS": 0.84, "r²SCAN": 0.35}, "phonon_energy_meV": {"HSE06": 53, "DD-r²SCAN": 54, "HISS": 55, "r²SCAN": 44}, "Huang_Rhys_factor": {"HSE06": 9.2, "DD-r²SCAN": 11.0, "HISS": 14.0, "r²SCAN": 5.2}}, {"charge": 0, "net_spin_μB": 0, "structure_in_HSE06": "One Mg lies on a 4-fold site of Al, with 4 N at 2.01 to 2.07 Å. One Si lies on a 4-fold site of Al, with 4 N at 1.73 to 1.79 Å. Those two atoms are 3.13 Å apart.", "relaxation_energy_eV": {"HSE06": 0.81, "DD-r²SCAN": 0.94, "HISS": 1.03, "r²SCAN": 0.48}, "phonon_energy_meV": {"HSE06": 66, "DD-r²SCAN": 66, "HISS": 66, "r²SCAN": 66}, "Huang_Rhys_factor": {"HSE06": 11.0, "DD-r²SCAN": 13.0, "HISS": 14.0, "r²SCAN": 6.0}}], "electron_capture": {"reaction": "Mg_Al–Si_Al(+1) + e⁻ → Mg_Al–Si_Al(0)", "centre": "attractive", "energy_released_eV": {"HSE06": 5.37, "DD-r²SCAN": 5.93, "HISS": 6.0, "r²SCAN": 5.04}, "barrier_rests_on_an_extended_curve_in": "r²SCAN", "barrier_on_the_curves_eV": {"HSE06": "over 2.5", "DD-r²SCAN": "over 2.5", "HISS": "over 2.5", "r²SCAN": "over 2.5"}, "Marcus's_barrier_eV": {"HSE06": "over 2.5", "DD-r²SCAN": "over 2.5", "HISS": "over 2.5", "r²SCAN": "over 2.5"}, "emitted_light_eV": {"HSE06": 4.56, "DD-r²SCAN": 5.0, "HISS": 4.97, "r²SCAN": 4.57}, "its_width_at_0_K_eV": {"HSE06": 0.6, "DD-r²SCAN": 0.63, "HISS": 0.64, "r²SCAN": 0.51}, "doubts_on_the_cross_section": "In HSE06 the capture releases over three times its relaxation energy, where one vibration gives far too little, and other routes usually take over. An attractive centre often captures much faster through its hydrogen-like states.", "direct_multiphonon_cross_section_at_300_K_cm²": {"HSE06": "under 1e-24", "DD-r²SCAN": "under 1e-24", "HISS": "under 1e-24", "r²SCAN": "under 1e-24"}, "in_HSE06": {"coupling_eV_per_u½Å": 0.022, "coupling_taken_at": "Mg_Al–Si_Al(+1)", "Sommerfeld_factor_at_300_K": 11.0}}, "hole_capture": {"reaction": "Mg_Al–Si_Al(0) + h⁺ → Mg_Al–Si_Al(+1)", "centre": "neutral", "energy_released_eV": {"HSE06": 0.22, "DD-r²SCAN": 0.71, "HISS": 0.62, "r²SCAN": -0.14}, "barrier_on_the_curves_eV": {"HSE06": 0.07, "DD-r²SCAN": 0.0, "HISS": 0.02}, "Marcus's_barrier_eV": {"HSE06": 0.08, "DD-r²SCAN": 0.0, "HISS": 0.03, "r²SCAN": 0.18}, "absorbed_light_that_frees_the_carrier_eV": {"HSE06": 1.03, "DD-r²SCAN": 1.65, "HISS": 1.65, "r²SCAN": 0.34}, "doubts_on_the_cross_section": "A value over 2.7e-14 cm² passes what s-wave scattering allows at 300 K, so it only shows that the capture is very fast.", "direct_multiphonon_cross_section_at_300_K_cm²": {"HSE06": 1.2e-14, "DD-r²SCAN": 1.3e-13, "HISS": 7.1e-14, "r²SCAN": 2.6e-17}, "its_range_among_the_hybrids_in_decades": 1.0, "in_HSE06": {"coupling_eV_per_u½Å": 0.16, "coupling_taken_at": "Mg_Al–Si_Al(+1)", "Sommerfeld_factor_at_300_K": 1.0, "coefficient_at_300_K_cm³_per_s": 1.1e-07, "cross_section_cm²": {"150 K": 1.5e-14, "450 K": 1.2e-14}, "its_activation_energy_near_300_K_eV": 0.0}}, "agreement_between_methods": {"the_level_lies": {"in the gap's lower half": "HSE06, DD-r²SCAN and HISS", "outside the gap": "r²SCAN"}, "the_lower_barrier_on_the_curves_is": {"the hole's": "HSE06, DD-r²SCAN, HISS and r²SCAN"}, "the_electron's_capture_is": {"inverted": "HSE06, DD-r²SCAN, HISS and r²SCAN"}, "the_hole's_capture_is": {"not inverted": "HSE06, DD-r²SCAN, HISS and r²SCAN"}, "range_of_λ_among_the_hybrids_as_percent_of_its_mean": 29}, "atoms_in_HSE06": {"orbital_that_takes_the_carrier": "By Löwdin's projections at x = 0.5 and one k-point, which can make like atoms differ, it has 52% on N7 (mostly p), 6% on N6 (mostly p), 6% on N8 (mostly p), 6% on N9 (mostly p), 6% on N5 (mostly p) and 6% on N10 (mostly p), and 7% on the half of the atoms that is furthest from the defect.", "bonds_and_near_distances_that_change_most_Å_from_+1_to_0": ["N7–Mg1 2.241 → 2.042", "Al1–N7 1.904 → 1.837", "Al3–N7 1.915 → 1.853", "Al2–N7 1.912 → 1.850", "N1–Mg1 2.028 → 2.074", "N4–Al1 1.912 → 1.949"], "columns": "atom | place at x = 0, in Å from the defect's middle | move to x = 1, in Å | moments at x = 0 and 1, in μB | Bader charges likewise", "nearest_atoms": ["Mg1 | -1.56 0.01 -0.07 | -0.01 0.01 0.13 | 0.04 0.00 | 1.68 1.69", "Si1 | 1.56 -0.01 0.07 | -0.01 0.00 0.00 | 0.00 0.00 | 3.13 3.13", "N1 | 0.19 -0.90 -0.51 | 0.00 0.00 -0.02 | 0.02 0.00 | -2.43 -2.44", "N2 | 3.03 -0.83 -0.49 | 0.00 0.00 0.00 | 0.00 0.00 | -2.46 -2.46", "N3 | 1.55 1.69 -0.49 | 0.00 0.00 0.00 | 0.00 0.00 | -2.46 -2.46", "N4 | 1.55 0.01 1.86 | -0.01 0.00 0.00 | 0.00 0.00 | -2.46 -2.46", "N5 | -1.57 1.93 -0.53 | 0.00 0.00 -0.02 | 0.04 0.00 | -2.44 -2.46", "N6 | -3.23 -0.96 -0.53 | 0.00 0.00 -0.02 | 0.04 0.00 | -2.43 -2.46", "N7 | -1.57 0.01 2.17 | 0.00 0.00 -0.07 | 0.58 0.00 | -1.92 -2.46", "Al1 | 0.04 -0.93 2.56 | -0.07 0.04 0.01 | 0.02 0.00 | 2.48 2.48", "Al2 | -1.57 1.88 2.57 | 0.00 -0.09 0.00 | 0.02 0.00 | 2.48 2.48", "Al3 | -3.19 -0.93 2.57 | 0.07 0.04 0.00 | 0.02 0.00 | 2.48 2.48", "N8 | 0.00 -0.88 4.44 | 0.01 -0.01 0.02 | 0.05 0.00 | -2.44 -2.48", "N9 | -1.57 1.80 4.46 | 0.00 0.01 0.02 | 0.05 0.00 | -2.44 -2.48", "N10 | -3.12 -0.89 4.46 | -0.01 -0.01 0.02 | 0.05 0.00 | -2.44 -2.48"]}, "curves_in_HSE06": {"columns": "x | Q in u½Å | the cell's energy in eV above its own minimum, of Mg_Al–Si_Al(+1) | of Mg_Al–Si_Al(0). Brackets mark a point that the curve leaves out, as one charge's electrons are changing their state there or before it, and a dash one that wasn't obtained.", "points": ["-2.46 | -2.79 | 2.591 | 6.115", "-1.79 | -2.03 | 1.394 | 4.163", "-1.17 | -1.33 | 0.599 | 2.627", "-0.58 | -0.66 | 0.147 | 1.452", "0.00 | 0.00 | 0.000 | 0.608", "0.25 | 0.28 | 0.026 | 0.349", "0.50 | 0.57 | 0.102 | 0.159", "0.75 | 0.85 | 0.219 | 0.041", "1.00 | 1.13 | (0.358) | 0.000", "1.47 | 1.67 | (0.610) | 0.152", "1.92 | 2.18 | – | 0.619", "2.36 | 2.68 | – | 1.423", "2.80 | 3.18 | – | 2.631"]}, "host_crystal": {"primitive_cell_Å": ["3.1071 0.0000 0.0000", "-1.5536 2.6908 0.0000", "0.0000 0.0000 4.9789"], "supercell_matrix": [[-4, 0, 0], [1, -2, 2], [2, 5, 0]], "nearest_image_Å": 12.4, "means_over_directions_in_r²SCAN": {"optical_permittivity": 4.24, "static_permittivity": 8.23, "mean_longitudinal_optical_phonon_meV": 113}, "masses_of_one_band_and_valley_in_HSE06": {"electron": {"density_of_states": 0.3, "harmonic_mean": 0.3}, "hole": {"density_of_states": 1.6, "harmonic_mean": 0.64}}}, "notes_on_the_results": {"notes_with_values_in_HSE06_unless_they_name_another_method": ["In r²SCAN the level lies outside the gap, so one of the two charges would give up its carrier to a band."]}, "run_times": ["HSE06 relaxation and search for lower electronic states in our DFT code, 3 runs (160 atoms): 16 to 20 s each on one H100.", "HSE06 in our DFT code: both charges' relaxations, the points of both curves, and the searches for lower electronic states (160 atoms): 113 s on one H100.", "HSE06 relaxation of the perfect supercell, and band edges in the primitive cell, in our DFT code (160 atoms): 16 s on one H200.", "HSE06 electron–phonon couplings with the band edges in our DFT code (160 atoms): 85 s on one H100.", "DD-r²SCAN in our DFT code: both charges' relaxations, the points of both curves, and the searches for lower electronic states (160 atoms): 130 s on one H100.", "DD-r²SCAN relaxation of the perfect supercell, and band edges in the primitive cell, in our DFT code (160 atoms): 17 s on one H200.", "HISS in our DFT code: both charges' relaxations, the points of both curves, and the searches for lower electronic states (160 atoms): 154 s on one H100.", "HISS relaxation of the perfect supercell, and band edges in the primitive cell, in our DFT code (160 atoms): 34 s on one H200.", "r²SCAN in our DFT code: both charges' relaxations, the points of both curves, and the searches for lower electronic states (160 atoms): 498 s on 32 vCPUs (AMD EPYC 9755).", "r²SCAN relaxation of the perfect supercell, and band edges in the primitive cell, in our DFT code (160 atoms): 12 s on one H200."]}